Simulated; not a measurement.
{"formula": "NiMnP2O7", "space_group": "C2", "property": "Bader charges", "method": {"name": "r²SCAN+U (U = 2.4 eV on Ni and 1.7 eV on Mn), with Bader's analysis of the density", "program": "our DFT code", "known_error": "In our tests on over 100 crystals, our DFT code's and VASP's mean charges of an element differed by 0.01 e in the median, and by about 0.3 e at most, in perchlorates, where our DFT code's match a calculation with all the electrons."}, "notes": ["Sites are numbered by element in the order of the structure's list, and are given only where an element's atoms differ by 0.05 e or more.", "A Bader charge is not an oxidation state: in a salt it's usually smaller, and in an alloy it also counts how the atoms share the space.", "Our own script averages the atoms' charges, and gives any maximum of the density on a bond between two like atoms of a non-metal or metalloid to those atoms.", "The remaining notes are on the crystal's structure and ground state.", "In our tests on oxides, the gap in r²SCAN with a U missed measured ones by 0.5 eV on average, and was about as often too wide as too narrow.", "r²SCAN+U can choose the wrong magnetic order, or give one to a crystal that really has none."], "structure": {"cell": {"a": 6.536, "b": 8.378, "c": 4.507, "beta": 102.61}, "sites": [["Ni", "2a", 0, 0, 0], ["Mn", "2a", 0, 0.3781, 0], ["P", "4c", 0.2157, 0.6757, 0.4094], ["O", "2b", 0, 0.6331, 0.5], ["O", "4c", 0.1265, 0.1837, 0.2872], ["O", "4c", 0.2023, 0.8316, 0.2365], ["O", "4c", 0.2461, 0.5313, 0.2155]], "relaxed_in": "r²SCAN+U (U = 2.4 eV on Ni and 1.7 eV on Mn)", "starting_structure": "a calculated one from the Materials Project"}, "values": {"mean_charges_e": {"Ni": 1.45, "Mn": 1.61, "P": 3.89, "O": -1.55}, "charges_of_unlike_sites_e": {"O1": -1.63, "O2": -1.54, "O3": -1.54, "O4": -1.53}, "mean_basin_volumes_Å3": {"Ni": 9.2, "Mn": 10.6, "P": 2.7, "O": 13.6}}, "ground_state": {"method": "r²SCAN+U", "program": "our DFT code", "energy_above_hull_meV_per_atom": 0, "magnetic_order": "antiferromagnetic"}, "run_times": {"this_property": ["Our DFT code, r²SCAN+U single point with Bader charges (22 atoms, 162 k-points, spin-polarised): 42 s on 16 vCPUs (AMD EPYC)."]}}